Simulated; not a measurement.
{"conductor": "Ir (fcc)", "boundary": "Σ11 (113)[1-10] symmetric tilt boundary", "disorientation_deg": 50.5, "guest": "C", "series": ["The resistance that guests add to the Σ11 (113)[1-10] symmetric tilt boundary of Ir (fcc)", "The resistance that C adds to conductors' grain boundaries"], "method": "Landauer transmission at zero bias between two semi-infinite perfect crystals, from plane-wave PAW DFT in our DFT code, in r²SCAN, PBEsol, LAK (the meta-GGA of Lebeda, Aschebrock and Kümmel) and PBEsol+SOC (with spin–orbit coupling), all on one structure. The junction's potential comes from a slab of 44 atoms, with about 15 Å or more of each crystal, k-points that span 38 Å or more, a Gaussian smearing of 0.1 eV and no search for lower electronic states. The program then solved that slab again with Fermi–Dirac occupations at 300 K, on k-points that it chose for an error of 1% in the resistance (760 inequivalent ones in r²SCAN, where the table of runs counts the first run's). Each crystal's potential comes from a bulk run of its own. The plane waves fade out smoothly around 570 eV in r²SCAN, 390 eV in PBEsol, 570 eV in LAK and 390 eV in PBEsol+SOC. The conductance per area, G, is averaged over the electrons' energies at 300 K, with the atoms at rest, and is summed over 1,272 inequivalent k-points in r²SCAN, which the program refined. With G₁ and G₂ the perfect crystals' ballistic conductances, the specific resistance is 1/G − (1/G₁ + 1/G₂)/2, a formula that takes the arriving electrons' directions to be randomised. 1 fΩ m² is 10⁻¹⁵ Ω m². Those sizes and methods are of the cell with 8.16 guests per nm². The clean boundary has the same cutoffs, in its own repeat.", "structure_found_by": "The clean boundary is flat, ordered and at 0 K. 2,755 trials on interatomic potentials, ranked by the learned potential PET-MAD, proposed its forms. r²SCAN relaxed the best in a periodic bicrystal, whose boundaries are about 13 Å apart, and this is the lowest that ended soundly, or the simplest that ties with it. It was then set between two perfect crystals at r²SCAN's lattice, which were held at the offset of that bicrystal's grains, and r²SCAN relaxed the 20 Å between them again, in a slab with about 7 Å or more of each. At 1.17 guests per nm², a learned potential proposed the guest's sites, r²SCAN relaxed 7 of them, and the lowest sound one was taken. Each denser cell starts from that site in a smaller repeat, with no new search, so it needn't be the lowest form at its coverage, and whether it would form wasn't calculated. Every cell was relaxed as a bicrystal with guests at one of its two boundaries, whose grains could part and slide, and then between perfect crystals as the clean one was. The guests are an ordered array, and not a random one. The dilute guest had no moment over 0.1 μB, so no cell has spin.", "tests": "On 15 ordered grain boundaries in 11 conductors, 25 Å of each crystal in the slab changed the resistance by at most 0.5%. Relaxing a region about 10 Å thicker around each of those boundaries changed its resistance by at most 2%. As a second code, SIESTA with TBtrans repeated 200 of our smaller ordered boundaries in PBEsol, on the same structures and by the same formula. Of those, 95 had a guest, and 183 were drawn at random. It gave no result on 2 more. Our DFT code's whole resistance differed from SIESTA's by a median 1.3%, and by at most 20%. In seven null tests, in which the guest was the host's own atom in a shaken supercell, the resistance came within 1.5% of the clean boundary's, and our margin for a real change is twice that. Without the refined run, what the guests add in the main method moved by a median 0.2% of the clean boundary's resistance, and by at most 3%, in 51 cells of 19 cases. A null test at copper's coherent twin was then 3.6% off, so without that run the margin is 7% at a boundary that reflects under a tenth.", "lab_check": "We found no usable measurement of what a known amount of an impurity adds to a boundary's resistance. On elemental metals' clean boundaries this method missed its lab check, as in earlier studies, since real polycrystals resisted up to several times as much.", "the_dilute_site": {"about": "In r²SCAN and RPBE, on r²SCAN's structures, scaled to each method's lattice, at a fixed length and at 0 K. A negative energy favours the boundary over the guest's lowest site in the bulk. No such energy is given in PBEsol, where another form or spin state of the guest at this boundary lies over 0.05 eV below this one. In 20 tests, twice the area moved such an energy by about 0.04 eV on average (3 to 6% of the mean size), and by 0.2 eV at most. The lab check above isn't of these energies.", "sort": "an added atom", "distance_from_the_boundary's_plane_A": 0.74, "segregation_energy_eV": {"r²SCAN": -0.56, "RPBE": -0.5}}, "by_coverage": [{"guests_per_nm2": 1.17, "guests'_spacing_along_their_rows_and_between_those_A": [9.0, 9.5], "doubts": ["Some of these results are doubtful; see the notes after them."], "results": {"r²SCAN": {"specific_resistance_fOhm_m2": 0.307, "conductance_per_fOhm_m2": 1.253, "perfect_crystal's_ballistic_conductance_per_fOhm_m2": 2.04, "percent_of_channels_reflected": 38.5, "program's_estimate_of_the_k_sum's_error_in_the_conductance_percent": 0.8}, "PBEsol": {"specific_resistance_fOhm_m2": 0.303, "conductance_per_fOhm_m2": 1.266, "perfect_crystal's_ballistic_conductance_per_fOhm_m2": 2.05, "percent_of_channels_reflected": 38.3, "program's_estimate_of_the_k_sum's_error_in_the_conductance_percent": 0.8}, "LAK": {"specific_resistance_fOhm_m2": 0.32, "conductance_per_fOhm_m2": 1.22, "perfect_crystal's_ballistic_conductance_per_fOhm_m2": 2.0, "percent_of_channels_reflected": 39.1, "program's_estimate_of_the_k_sum's_error_in_the_conductance_percent": 0.8}, "PBEsol+SOC": {"specific_resistance_fOhm_m2": 0.353, "conductance_per_fOhm_m2": 1.152, "perfect_crystal's_ballistic_conductance_per_fOhm_m2": 1.94, "percent_of_channels_reflected": 40.6, "program's_estimate_of_the_k_sum's_error_in_the_conductance_percent": 0.9}}, "clean_boundary's_specific_resistance_fOhm_m2": {"r²SCAN": 0.286, "PBEsol": 0.281, "LAK": 0.3, "PBEsol+SOC": 0.331}, "added_resistance_fOhm_m2": {"r²SCAN": 0.021, "PBEsol": 0.021, "LAK": 0.02, "PBEsol+SOC": 0.021}, "added_as_percent_of_the_clean": {"r²SCAN": 7, "PBEsol": 8, "LAK": 7, "PBEsol+SOC": 6}, "agreement": "All 4 methods with a value have it raise the resistance, by 6% to 8%.", "in_r²SCAN": {"guest's_neighbours_within_1.25_times_its_shortest_bonds_A": {"Ir": [1.96, 2.02, 2.02, 2.02, 2.02]}, "widening_over_the_clean_boundary_A": 0.06, "grains'_slide_from_the_start_A": 0.0, "largest_change_in_a_distance_under_3.5_A_from_the_start_A": 0.01, "guest's_Bader_charge_e": -0.6}, "notes_on_the_results": {"doubts": ["In r²SCAN and PBEsol and LAK this cell or the clean one lacks the second, refined self-consistent run, so their difference is less sure.", "In PBEsol+SOC: the program didn't reach its target for the k-points."]}}, {"guests_per_nm2": 2.72, "guests'_spacing_along_their_rows_and_between_those_A": [6.1, 6.0], "doubts": ["Some of these results are doubtful; see the notes after them."], "results": {"r²SCAN": {"specific_resistance_fOhm_m2": 0.348, "conductance_per_fOhm_m2": 1.192, "perfect_crystal's_ballistic_conductance_per_fOhm_m2": 2.04, "percent_of_channels_reflected": 41.5, "program's_estimate_of_the_k_sum's_error_in_the_conductance_percent": 0.8}, "PBEsol": {"specific_resistance_fOhm_m2": 0.343, "conductance_per_fOhm_m2": 1.203, "perfect_crystal's_ballistic_conductance_per_fOhm_m2": 2.05, "percent_of_channels_reflected": 41.2, "program's_estimate_of_the_k_sum's_error_in_the_conductance_percent": 0.9}, "LAK": {"specific_resistance_fOhm_m2": 0.363, "conductance_per_fOhm_m2": 1.16, "perfect_crystal's_ballistic_conductance_per_fOhm_m2": 2.0, "percent_of_channels_reflected": 42.1, "program's_estimate_of_the_k_sum's_error_in_the_conductance_percent": 0.7}, "PBEsol+SOC": {"specific_resistance_fOhm_m2": 0.392, "conductance_per_fOhm_m2": 1.102, "perfect_crystal's_ballistic_conductance_per_fOhm_m2": 1.94, "percent_of_channels_reflected": 43.2, "program's_estimate_of_the_k_sum's_error_in_the_conductance_percent": 0.9}}, "clean_boundary's_specific_resistance_fOhm_m2": {"r²SCAN": 0.286, "PBEsol": 0.281, "LAK": 0.3, "PBEsol+SOC": 0.331}, "added_resistance_fOhm_m2": {"r²SCAN": 0.062, "PBEsol": 0.062, "LAK": 0.062, "PBEsol+SOC": 0.06}, "added_as_percent_of_the_clean": {"r²SCAN": 22, "PBEsol": 22, "LAK": 21, "PBEsol+SOC": 18}, "agreement": "All 4 methods with a value have it raise the resistance, by 18% to 22%.", "in_r²SCAN": {"guest's_neighbours_within_1.25_times_its_shortest_bonds_A": {"Ir": [1.97, 2.02, 2.02, 2.03, 2.03]}, "widening_over_the_clean_boundary_A": 0.14, "grains'_slide_from_the_start_A": 0.0, "largest_change_in_a_distance_under_3.5_A_from_the_start_A": 0.16, "guest's_Bader_charge_e": -0.6}, "notes_on_the_results": {"doubts": ["In PBEsol+SOC this cell or the clean one lacks the second, refined self-consistent run, so their difference is less sure."]}}, {"guests_per_nm2": 8.16, "guests'_spacing_along_their_rows_and_between_those_A": [2.7, 4.5], "results": {"r²SCAN": {"specific_resistance_fOhm_m2": 0.671, "conductance_per_fOhm_m2": 0.8609, "perfect_crystal's_ballistic_conductance_per_fOhm_m2": 2.04, "percent_of_channels_reflected": 57.8, "program's_estimate_of_the_k_sum's_error_in_the_conductance_percent": 0.7}, "PBEsol": {"specific_resistance_fOhm_m2": 0.661, "conductance_per_fOhm_m2": 0.8698, "perfect_crystal's_ballistic_conductance_per_fOhm_m2": 2.04, "percent_of_channels_reflected": 57.5, "program's_estimate_of_the_k_sum's_error_in_the_conductance_percent": 0.7}, "LAK": {"specific_resistance_fOhm_m2": 0.693, "conductance_per_fOhm_m2": 0.8399, "perfect_crystal's_ballistic_conductance_per_fOhm_m2": 2.01, "percent_of_channels_reflected": 58.2, "program's_estimate_of_the_k_sum's_error_in_the_conductance_percent": 0.7}, "PBEsol+SOC": {"specific_resistance_fOhm_m2": 0.694, "conductance_per_fOhm_m2": 0.8269, "perfect_crystal's_ballistic_conductance_per_fOhm_m2": 1.94, "percent_of_channels_reflected": 57.4, "program's_estimate_of_the_k_sum's_error_in_the_conductance_percent": 0.7}}, "clean_boundary's_specific_resistance_fOhm_m2": {"r²SCAN": 0.286, "PBEsol": 0.281, "LAK": 0.3, "PBEsol+SOC": 0.331}, "added_resistance_fOhm_m2": {"r²SCAN": 0.385, "PBEsol": 0.379, "LAK": 0.392, "PBEsol+SOC": 0.363}, "added_as_percent_of_the_clean": {"r²SCAN": 134, "PBEsol": 135, "LAK": 131, "PBEsol+SOC": 109}, "agreement": "All 4 methods with a value have it raise the resistance, by 109% to 135%.", "in_r²SCAN": {"guest's_neighbours_within_1.25_times_its_shortest_bonds_A": {"Ir": [1.96, 2.06, 2.06, 2.08, 2.08]}, "widening_over_the_clean_boundary_A": 0.57, "grains'_slide_from_the_start_A": 0.06, "largest_change_in_a_distance_under_3.5_A_from_the_start_A": 0.41, "guest's_Bader_charge_e": -0.57}}], "the_boundary": {"about": "In r²SCAN, for the clean boundary in the periodic bicrystal. A bond joins atoms within 3.28 Å. An atom is disturbed if its neighbours lie, as a root mean square, over a tenth of the shortest bond from their places in either grain.", "lattice_constants_A": [3.845, 3.845, 3.845], "energy_J_m2": 0.605, "excess_volume_A3_per_A2": 0.13, "repeat's_area_A2": 12.3, "the_boundary's_plane_is": "a mirror", "disturbed_atoms_per_nm2": 24.5, "net_bonds_missing_per_nm2": 8.2, "shortest_distances_A": {"bicrystal": {"Ir–Ir": 2.58}, "bulk": {"Ir–Ir": 2.72}}}, "structure_at_8.16_guests_per_nm2": {"guest's_place_among_the_atoms_between_counted_from_0": 8, "repeat_in_the_plane_A": [[2.7188, 0.0, 0.0], [1.3594, 4.5086, 0.0]], "lower_crystal": {"fills_the_heights_below_A": 2.943, "vectors_A": [[-2.7188, 0.0, 0.0], [1.3594, -4.5086, 0.0], [1.3594, -2.0494, 1.1593]], "atoms_A": [["Ir", 2.039, 1.024, 5.841]]}, "atoms_between_A": [["Ir", 0.679, 0.61, 3.531], ["Ir", 3.398, 3.066, 4.691], ["Ir", 2.039, 1.023, 5.843], ["Ir", 2.039, 3.483, 7.01], ["Ir", 0.679, 1.399, 8.148], ["Ir", 3.398, 3.879, 9.326], ["Ir", 2.039, 1.897, 10.419], ["Ir", 2.04, 4.212, 11.878], ["C", 2.04, 1.198, 12.254], ["Ir", 0.681, 2.204, 13.472], ["Ir", 2.04, 4.23, 14.707], ["Ir", 2.04, 1.771, 15.803], ["Ir", 3.4, 3.824, 16.978], ["Ir", 0.681, 1.366, 18.126], ["Ir", 2.04, 3.419, 19.279], ["Ir", 2.04, 0.962, 20.444], ["Ir", 3.4, 3.007, 21.607], ["Ir", 0.681, 0.545, 22.759]], "upper_crystal": {"fills_the_heights_above_A": 23.348, "vectors_A": [[2.7188, 0.0, 0.0], [-1.3594, 4.5086, 0.0], [-1.3594, 2.0494, 1.1593]], "atoms_A": [["Ir", 2.041, 3.416, 19.291]]}}, "run_times": ["r²SCAN relaxation between two leads, in our DFT code, 2 runs (29 to 30 atoms): 38 to 125 s each on 16 vCPUs (AMD EPYC).", "r²SCAN relaxation of a bicrystal and its third vector, in our DFT code, 2 runs (154 to 155 atoms): 13 to 22 s each on one H200.", "r²SCAN relaxation between two leads, in our DFT code, 2 runs (88 to 204 atoms): 23 to 33 s each on one H200.", "transmission in our DFT code, with no result as it passed its time limit, 4 runs: 7,204 s each on one H200.", "r²SCAN transmission in our DFT code, in which at least one calculation stopped for want of memory: 239 s on 32 vCPUs (AMD EPYC).", "r²SCAN transmission in our DFT code, 4 runs (43 to 302 atoms): 92 to 2,143 s each on one H200.", "PBEsol transmission in our DFT code, in which at least one calculation stopped for want of memory (302 atoms): 882 s on 32 vCPUs (AMD EPYC).", "PBEsol transmission in our DFT code, 4 runs (43 to 302 atoms): 66 to 421 s each on one H200.", "LAK transmission in our DFT code, in which at least one calculation stopped for want of memory: 230 s on 32 vCPUs (AMD EPYC).", "LAK transmission in our DFT code, 4 runs (43 to 302 atoms): 91 to 3,648 s each on one H200.", "PBEsol+SOC transmission in our DFT code, 4 runs (43 to 302 atoms): 198 to 6,682 s each on one H200.", "r²SCAN relaxation of a bicrystal and its third vector, in our DFT code, 4 runs (22 to 67 atoms): 23 to 145 s each on 16 vCPUs (AMD EPYC).", "PBEsol+SOC transmission in our DFT code, in which at least one calculation stopped for want of memory: 375 s on 32 vCPUs (AMD EPYC)."]}